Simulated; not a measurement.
{"formula": "Cu2O", "space_group": "I4_1/amd", "property": "surface energy and band edges", "of": {"face": "(0 0 1)", "termination": "Cu, with O at 0.29 Å beneath it as cut"}, "method": {"name": "r²SCAN on a slab, with HSE06 for the band edges that are marked so", "program": "dft", "known_error": "In our tests on ten faces, ionisation energies were on average 0.4 eV off in HSE06 and 0.8 in r²SCAN, and up to 1.1 and 1.7 too low (MgO), and seven faces' affinities 0.3 and 0.4 eV off on average, and up to 0.9 and 1.2; the surface energy is untested."}, "notes": ["The cut breaks only long contacts, 14.6 Cu–Cu (2.69 Å) per nm², for the two new faces together.", "The slab is bare and stoichiometric. A learned potential (PET-OMat) chose its cut and starting positions, from which r²SCAN relaxed it, with its middle held. A reconstruction may have been missed.", "The remaining notes are on the crystal's structure and ground state.", "r²SCAN binds monovalent Cu in oxides too weakly against divalent Cu and the metal, by about 0.1 eV for each Cu atom in our test against measurement. So it makes Cu₂O unstable against CuO and Cu, though the real one is stable.", "r²SCAN puts Cu's and Ag's filled d levels too high, so such a compound's gap is typically 0.8 to 1.5 eV too narrow, and can close."], "caution": "The crystal's structure or ground state is in some doubt; see the notes after the results.", "structure": {"origin_choice": 2, "cell": {"a": 3.702, "c": 10.151}, "sites": [["Cu", "8e", 0, 0.25, 0.1538], ["O", "4a", 0, 0.75, 0.125]], "relaxed_in": "r²SCAN", "starting_structure": "a calculated one from the Open Quantum Materials Database", "slab": {"atoms": 24, "thickness_A": 20.3, "surface_cell": {"a": 3.7, "b": 3.7, "gamma": 90.0}}}, "values": {"surface_energy_J_per_m2": 0.3, "ionisation_energy_eV": 4.94, "electron_affinity_eV": 4.58, "ionisation_energy_hse06_eV": 5.65, "electron_affinity_hse06_eV": 4.28, "gap_at_face_eV": 0.36, "tensile_surface_stress_averaged_over_directions_N_per_m": 1.3, "outer_atoms_move_out_from_slab_middle_A": {"Cu": -0.25}}, "measured": ["Measured on Cu2O (cuprite, Pn-3m): electron affinity 3.1 eV (300 K, approximate value).", "Measured on Cu2O (cuprite, Pn-3m): electron affinity 3.1 eV (300 K, approximate).", "Measured on Cu2O (Pn-3m): ionisation energy 5.15 eV (photoemission threshold).", "Measured on Cu2O (Pn-3m): ionisation energy 5.4 eV."], "ground_state": {"method": "r²SCAN", "program": "dft", "energy_above_hull_meV_per_atom": 126, "magnetic_order": "none"}, "notes_on_the_results": {"notes": ["The remaining notes are on the crystal's structure and ground state.", "The crystal's relaxation began in space group P4_32_12 with 12 atoms in the primitive cell, and ended within 0.03 Å of the higher symmetry of space group I4_1/amd.", "Another structure of this formula, a measured one (COD 9007497) in space group Pn-3m, lies 100 meV per atom below the crystal."]}, "run_times": {"this_property": ["The learned potential PET-OMat, first guess at the structure, which DFT may not use (6 atoms): 10 s on 4 vCPUs (AMD EPYC).", "The learned potential PET-OMat, screening and relaxations of candidate slabs, 3 runs (at most 128 atoms): from 87 s (1 face) to 6.6 min (12 faces) on 16 vCPUs (AMD EPYC), summing to 11 min.", "r²SCAN relaxation in a fixed cell, 6 runs (cell with vacuum): from 9 s (18 atoms, 36 k-points, 5 steps) to 37 s (48 atoms, 20 k-points, 6 steps) on 16 vCPUs (AMD EPYC), summing to 2.2 min.", "r²SCAN single point, 8 runs: from 8 s (6 atoms, 448 k-points) to 65 s (24 atoms, 64 k-points, cell with vacuum) on 4 vCPUs, summing to 3.9 min.", "r²SCAN single point, 4 runs (cell with vacuum): from 21 s (30 atoms, 30 k-points) to 58 s (48 atoms, 30 k-points) on 16 vCPUs, summing to 2.2 min.", "r²SCAN single point with band energies, 3 runs (cell with vacuum): from 14 s (24 atoms, 64 k-points, bands at 39 k-points) to 64 s (42 atoms, 64 k-points, bands at 43 k-points) on 16 vCPUs, summing to 2.2 min.", "r²SCAN single point with band energies (6 atoms, 243 k-points, bands at 1 k-point): 5 s on 4 vCPUs (AMD EPYC).", "HSE06 single point with band energies (6 atoms, 243 k-points, bands at 4 k-points): 21 s on 16 vCPUs (AMD EPYC).", "HSE06 single point, 3 runs (cell with vacuum): from 23 s (18 atoms, 25 k-points) to 2.4 min (30 atoms, 12 k-points) on 16 vCPUs, summing to 3.6 min.", "Together these used 5.9 vCPU-hours.", "These runs were for 3 cuts of its faces together."]}}